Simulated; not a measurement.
{"formula": "Na2BaTi2Si4O14", "space_group": "Ima2", "property": "large polarons", "method": {"name": "r²SCAN, by Fröhlich's model and Feynman's solution of it, from the band masses, the Born charges and the vibrations at Γ", "program": "dft", "known_error": "In our tests on six simple semiconductors and halides, the electrons' coupling lay within 20% of the value that follows from measurements in five (listed by Devreese, arXiv:cond-mat/0004497) and was half of it in CuCl (whose measured phonon we took from memory), and holes, edges of d or f bands and compounds of Pb, Bi or Po weren't tested."}, "notes": ["Masses are in electron masses, at the polar phonons' energy from each band edge, and α is the Fröhlich coupling. The model leaves out short-range forces, which can trap a carrier whatever its α.", "Here k is in the reciprocal vectors of the cell that is given.", "The remaining notes are on the crystal's structure and ground state.", "In a wide-gap oxide of Ti, V, Nb, Ta, Mo or W, the gap in r²SCAN is typically 0 to 15% below the measured edge of absorption, by our tests."], "caution": "Some of these results are doubtful; see the notes after them.", "structure": {"cell": {"a": 10.413, "b": 13.918, "c": 8.1}, "sites": [["Na", "4a", 0, 0, 0], ["Na", "4b", 0.25, 0.1509, 0.0064], ["Ba", "4b", 0.25, 0.7489, 0.5015], ["Ti", "4b", 0.25, 0.5316, 0.7725], ["Ti", "4b", 0.25, 0.5333, 0.2747], ["Si", "8c", 0.0297, 0.1445, 0.2962], ["Si", "8c", 0.0298, 0.1452, 0.6925], ["O", "4b", 0.25, 0.5343, 0.9838], ["O", "4b", 0.25, 0.5474, 0.4856], ["O", "8c", 0.0367, 0.1409, 0.4943], ["O", "8c", 0.0892, 0.2492, 0.2422], ["O", "8c", 0.1173, 0.0659, 0.7809], ["O", "8c", 0.1192, 0.0647, 0.2121], ["O", "8c", 0.1188, 0.6387, 0.7383], ["O", "8c", 0.1191, 0.6405, 0.2478]], "relaxed_in": "r²SCAN", "starting_structure": "a calculated one from the Materials Project"}, "values": {"electron_frohlich_coupling": null, "electron_polaron_binding_meV": null, "electron_polaron_mass_m_e": null, "hole_frohlich_coupling": null, "hole_polaron_binding_meV": null, "hole_polaron_mass_m_e": null, "mean_longitudinal_polar_phonon_meV": null}, "ground_state": {"method": "r²SCAN", "program": "dft", "energy_above_hull_meV_per_atom": 15, "magnetic_order": "none"}, "notes_on_the_results": {"notes": ["A vibration at Γ is imaginary, at 80i cm⁻¹, so the crystal would distort. That vibration's kinetic energy is 93% O.", "ε∞ is 3.09. What follows is for the undistorted crystal, and leaves out any vibration that stays imaginary with the long wave's own field. By the others, 1/ε∞ − 1/ε₀, as a mean over directions, is 0.233. The longitudinal polar modes that screen most lie between 16 and 141 meV. One mean stands for them only roughly. Of all this, only ε∞ counts as a value.", "Electrons, at Γ: the conductivity mass is 12, and α uses ⟨√m⟩² = 17. Summed over the polar modes, α is 15.66, and with a mean phonon of 59 meV the length √(ħ/2mω) is 1.9 Å. The polaron is bound by 1710 meV, and its mass is 25000. With the band's anisotropy, the coupling is taken to add to the polaron's mass as α = 18.65 would in a round band. By direction and band, the masses run from about 7.9 to 53 or more, so one mass stands for them only roughly. The polaron's binding and mass are unsure, since so strongly coupled a carrier may well trap itself and hop, which a large polaron's model doesn't describe. None of these numbers for the electrons counts as a value, since the crystal would distort.", "Holes, at the zone-boundary point k = (0, 1, 0): the conductivity mass is 2.0, and α uses ⟨√m⟩² = 2.2. Summed over the polar modes, α is 5.80, and with a mean phonon of 59 meV the length √(ħ/2mω) is 5.4 Å. The polaron is bound by 381 meV, and its mass is 20. With the band's anisotropy, the coupling is taken to add to the polaron's mass as α = 6.54 would in a round band. By direction and band, the masses run from about 1.3 to 6.8 or more, so one mass stands for them only roughly. The polaron's binding and mass are unsure, since so strongly coupled a carrier may well trap itself and hop, which a large polaron's model doesn't describe. None of these numbers for the holes counts as a value, since the crystal would distort."]}, "run_times": {"this_property": ["r²SCAN DFPT Γ-point phonons, permittivity and Born charges with their ground state (46 atoms, 3×3×3 k-mesh, further k-points of its own for the field's response): 7.5 min on 16 vCPUs (Intel Xeon).", "r²SCAN single point with band energies, 2 runs (46 atoms, 3×3×3 k-mesh, bands at 56 k-points): 55 to 79 s each on 16 vCPUs (Intel Xeon).", "Together these used 2.6 vCPU-hours."]}}